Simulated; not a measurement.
{"formula": "NiIrCu2", "space_group": "C2/m", "property": "optical response and colour of a metal", "method": {"name": "r²SCAN", "program": "dft", "known_error": "In our tests on 21 metals, its reflectance near 633 nm missed the measured one by 4 percentage points in the median, but by 19 to 28 in copper, TiN and AuAl₂, and in an earlier test by 38 in VN."}, "notes": ["The spectrum is that of independent particles, without local fields or spin–orbit coupling. The free electrons' damping isn't calculated, but taken as 0.1 eV. The transitions between bands are smeared by 0.1 eV, and their lifetimes, which would smooth peaks and dips, are left out.", "A reflectance is a flat surface's at normal incidence, and the colour is that of its mirror reflection in daylight. They and ε are means over polarisations. The film is free-standing and has that mean ε, and the sunlight is AM1.5G. The sphere is far smaller than the wavelength, and a value for a range is a mean over photon energy.", "r²SCAN puts the filled d bands of Cu too high, so any transitions from them begin too low, in a true metal by some tenths of an eV.", "The lowest plasmon is taken as the first energy at which ε₁ rises through zero with an ε₂ under 2, or under 5 if that zero is sharp. The strongest peak of energy loss can lie far higher. Over 8 eV ε₁ often grazes zero, so the plasmon can be many eV wide, and another zero could have counted. Its energy hasn't been tested against measurement."], "values": {"unscreened_plasma_energy_of_free_electrons_eV": 5.15, "least_unscreened_plasma_energy_over_polarisations_eV": 3.13, "polarisation_of_plasmon_and_onset": "in the direction in which the crystal conducts best", "lowest_plasmon_eV": 16.53, "interband_onset_eV": null, "reflectance_percent": {"450 nm": 61, "550 nm": 65, "633 nm": 66, "650 nm": 67}, "permittivity_at_633_nm": {"ε1": -11, "ε2": 23}, "interband_ε2": {"0.5 eV": 100, "0.75 eV": 79, "1 eV": 57, "1.25 eV": 45, "1.5 eV": 34, "2 eV": 23, "3 eV": 13, "5 eV": 5.3}, "plasmonic_quality_−ε1/ε2_at_633_nm": 0.48, "colour_CIELAB": {"L*": 84, "a*": 0, "b*": 3, "C*": 3}, "sunlight_absorbed_by_an_opaque_piece_percent": 30, "daylight_through_a_10_nm_film_percent": 19, "width_of_hyperbolic_range_eV": 0.0, "absorption_of_a_small_sphere_in_water_um2_per_um3": {"400 to 700 nm": 14, "700 to 1350 nm": 3.2}, "mean_interband_ε2_from_800_to_2500_nm": 61}, "structure": {"cell": {"a": 8.603, "b": 2.564, "c": 4.439, "beta": 100.91}, "sites": [["Ni", "2a", 0, 0, 0], ["Ir", "2d", 0, 0.5, 0.5], ["Cu", "4i", 0.2523, 0, 0.7569]], "relaxed_in": "r²SCAN", "starting_structure": "a calculated one from the Alexandria database"}, "ground_state": {"method": "r²SCAN", "program": "dft", "energy_above_hull_meV_per_atom": 70, "magnetic_order": "none"}, "notes_on_the_results": {"notes": ["The free electrons' plasma energy is 5.15 eV (6.6 along b, 5.2 along c and 3.1 perpendicular to the bc plane). The plasmon is given for light polarised in the direction in which the crystal conducts best. That polarisation's ε₁ first rises through zero at 10.60 eV, but with an ε₂ of 2.5 that is too damped to count as a plasmon. With such a loss a zero counts only if its width is under a fifth of its energy, and this one's width is 9.06 eV. The lowest zero that is sharp, or has little loss, is the plasmon at 16.53 eV.", "For light polarised in the direction in which the crystal conducts best, the ε₂ of the transitions between bands is already over 1 at 0.3 eV, the lowest energy that is looked at, so no onset is given. A clear window, in which it stays under 1 just above the plasmon, is looked for only where the plasmon lies under 5 eV.", "At 633 nm, depending on the polarisation, the reflectance runs from 63 to 68%, a contrast of 5 points.", "The absorption of a small sphere of it in water has no strong, clear peak between 0.5 and 5 eV, but rises to 93 μm² per μm³ by 5 eV. The sphere's plasmon needs ε₁ near −3.5 and a small ε₂.", "From 5.50 eV to 6.79 eV, ε₁ is negative for one polarisation and positive for another, and that is the widest of several such stretches. But to count as hyperbolic it has to be larger in size than ε₂ in both, and no such range is 0.05 eV wide. Within that stretch it comes nearest at 6.60 eV, where ε is −1.4 + 5.0i nearly perpendicular to the bc plane and 1.0 + 5.6i at 6° from c."]}, "run_times": {"this_property": ["r²SCAN single point with independent-particle optics (4 atoms, 1,250 k-points, 65 bands, k·p interpolation between the k-points): 2.4 min on 4 vCPUs (AMD EPYC)."]}}